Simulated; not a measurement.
{"what": "The passage of one Ga atom through monolayer 1T-TiS₂ with one S vacancy in the upper face.", "series": ["Metals through monolayer 1T-TiS₂ with one S vacancy in the upper face (the metal changes)", "Ga through openings in monolayer 1T-TiS₂ (the opening changes)", "Ga through sheets with one chalcogen vacancy in the upper face (the sheet changes)"], "method": "Plane-wave PAW DFT in our DFT code, with a smooth cutoff about 360 eV, Gaussian smearing of 0.05 eV, a dipole correction and a search for lower electronic states at each minimum and top. Structures, and every value that names no other method, are from r²SCAN+rVV10 on a shifted 2×2 k-mesh, at its own lattice constant. The values of HSE06+rVV10, rev-vdW-DF2, RPBE are single points at those structures, and not their own minima or saddles. HSE06's rVV10 has our DFT code's own fitted damping. RPBE has no dispersion. Each value under energies includes the change that r²SCAN+rVV10 gave on a shifted 4×4 k-mesh. The periodic cell is neutral, with one guest, and the sheet free-standing, with no substrate, metal film or field. Energies are static, with no zero-point or thermal terms, and with collinear spin and no spin–orbit coupling.", "search": "The learned potential PET-MAD-S 1.6 proposed the structures: it dropped the atom on up to ten spots of each face (or of one, where they're alike) and put it at 16 random places in the sheet, all within 2.6 Å of the defect's middle, and relaxed 7 ways through, of which 1 had its minima relaxed in DFT. The minima and tops given here were then relaxed in r²SCAN+rVV10, with every atom free and the cell fixed, the tops by a climbing elastic band. The atom was also dropped into the widest channel in r²SCAN+rVV10 itself. The path is the lowest over all those hops, which may be joined through copies by symmetry. Hops that looked far lower than the highest weren't climbed. No path was tried on which the atom stays behind in place of one of the sheet's, so a lower route may exist. The landings and the path were chosen on the coarser k-mesh. In choosing the deepest minimum, one more within 0.15 eV of the lowest was also compared on the finer one.", "lab_check": "The barriers are unchecked, as we found no measured one for a metal's passage through a known opening. Against related measurements, mostly on supported sheets or bulk crystals, r²SCAN+rVV10 missed two of our marks. Taking a top under the free atom's energy plus 0.3 eV as passable, it gave 4 of 5 reported outcomes (3 of them inferred with DFT's help), but not the only one that was blocked, Au at bilayer silica. For K on graphene it gave a binding 46% (0.46 eV) stronger, and a height just over 7% lower, than those on graphite, against marks of 25% and 7%. It met our marks on 6 bond lengths in graphene's holes (1.2% off on average; 4 are EXAFS fits of N-doped carbon powders) and on adatoms' sites and magnetism (5 of 6 right, but not Co's site).", "known_errors": "The search can miss a lower path or minimum. A second one, with other random starts and twice the effort, moved 5 of 58 random cases' barriers by over 0.1 eV: one down by 0.4 eV (53%), and four up by 8 to 14%. Another learned potential led DFT to a barrier over 0.1 eV lower in 2 of 27 (by 4 to 5%), and to such a deeper minimum in 1 of 28 (by 7% of its binding). Cells about twice as large moved 10 barriers by 0.05 eV on average (1.5% of their mean, but 45% of the smallest), and their binding energies by up to 7%, though the cases that depend most on the k-mesh weren't among them. In 4 cases VASP, on the same structures, differed by up to 0.02 eV in the barrier (at most 8%) and up to 0.13 eV in the binding energy (29% of that one).", "definitions": "A minimum counts if the guest has pulled none of the sheet's atoms from its place and lies within 3.4 Å of the defect's axis, or else only where no other was found. A landing is the lowest such one that an atom dropped from that side relaxed into, which can lie within the sheet, or at which the proposed paths stopped at over 1.9 Å from the middle on that side, if the way from there has the same top. A barrier is the path's top over that landing, so it leaves out the energy to get away again afterwards. The binding energy is the free atom's and the empty sheet's, less that of the deepest minimum that counts, which needn't lie on the path. A height is over the sheet's middle plane, as that lies about the atom. The solid metal is α-Ga.", "empty_sheet": {"cell": "Ti16S31", "unstrained_lattice_constant_A": 3.411, "faces_are_alike": false, "widest_straight_channel_radius_to_the_nuclei_A": 1.9, "cell_moment_muB": {"r²SCAN+rVV10": 1.98, "HSE06+rVV10": 2.0, "rev-vdW-DF2": 1.12, "RPBE": 1.4}, "work_function_of_the_upper_face_eV": 5.68, "about": "This is the lowest form that was found from starts near the plain cut. One whose atoms have hopped to other sites could be lower.", "largest_move_as_the_opening_relaxed_A": 0.4}, "free_atom_moment_muB": {"r²SCAN+rVV10": 1.0, "HSE06+rVV10": 1.0, "rev-vdW-DF2": 1.0, "RPBE": 1.0}, "energies": {"barrier_from_above_eV": {"r²SCAN+rVV10": 2.17, "HSE06+rVV10": 2.46, "rev-vdW-DF2": 2.35, "RPBE": 2.38}, "barrier_from_below_eV": {"r²SCAN+rVV10": 2.15, "HSE06+rVV10": 2.44, "rev-vdW-DF2": 2.35, "RPBE": 2.37}, "binding_energy_eV": {"r²SCAN+rVV10": 2.99, "HSE06+rVV10": 3.05, "rev-vdW-DF2": 2.87, "RPBE": 2.43}, "top_over_the_free_atom_eV": {"r²SCAN+rVV10": -0.82, "HSE06+rVV10": -0.59, "rev-vdW-DF2": -0.52, "RPBE": -0.04}, "deepest_minimum_over_the_solid_metal_eV": {"r²SCAN+rVV10": 0.04}, "top_over_the_solid_metal_eV": {"r²SCAN+rVV10": 2.21}, "deepest_minimum_over_an_adatom_on_the_perfect_sheet_eV": {"r²SCAN+rVV10": 0.0, "HSE06+rVV10": -0.25, "rev-vdW-DF2": 0.07, "RPBE": 0.05}, "top_over_an_adatom_on_the_perfect_sheet_eV": {"r²SCAN+rVV10": 2.17, "HSE06+rVV10": 2.21, "rev-vdW-DF2": 2.43, "RPBE": 2.43}}, "agreement": {"barrier_from_above": "The 4 functionals span 0.29 eV (13% of r²SCAN+rVV10's value), and agree on the sign.", "binding_energy": "The 4 functionals span 0.62 eV (21% of r²SCAN+rVV10's value), and agree on the sign.", "top_over_the_free_atom": "The 4 functionals span 0.78 eV (95% of r²SCAN+rVV10's value), and agree on the sign."}, "rates": {"about": "log₁₀ of the passages a second of an atom at the upper landing, by Arrhenius's law with an assumed, and not calculated, attempt frequency of 10¹³ per second. It leaves out getting away on the far side, and the atom's leaving by easier ways.", "at_100_C": {"r²SCAN+rVV10": -16.3, "HSE06+rVV10": -20.2, "rev-vdW-DF2": -18.7, "RPBE": -19.1, "spread_in_decades": 3.9}, "at_400_C": {"r²SCAN+rVV10": -3.2, "HSE06+rVV10": -5.4, "rev-vdW-DF2": -4.6, "RPBE": -4.8, "spread_in_decades": 2.2}}, "landing_from_above": {"height_A": 3.21, "nearest_neighbours_A": {"S": [2.61, 2.61, 2.61]}, "guest_hirshfeld_moment_muB": 0.0, "guest_bader_charge_e": 0.71, "largest_move_of_a_sheet_atom_A": 0.09, "cell_moment_muB": {"r²SCAN+rVV10": 3.0, "HSE06+rVV10": 3.0, "rev-vdW-DF2": 2.33, "RPBE": 2.74}, "work_function_of_the_upper_face_eV": 5.31}, "landing_from_below": {"height_A": -3.12, "nearest_neighbours_A": {"S": [2.63, 2.64, 2.64]}, "guest_hirshfeld_moment_muB": 0.0, "guest_bader_charge_e": 0.69, "largest_move_of_a_sheet_atom_A": 0.09, "cell_moment_muB": {"r²SCAN+rVV10": 3.0, "HSE06+rVV10": 3.0, "rev-vdW-DF2": 2.3, "RPBE": 2.73}, "work_function_of_the_upper_face_eV": 5.68}, "top_of_the_path": {"height_A": -1.26, "nearest_neighbours_A": {"S": [2.18, 2.18, 2.18], "Ti": [2.66, 2.67, 2.67]}, "guest_hirshfeld_moment_muB": 0.12, "guest_bader_charge_e": 0.63, "largest_move_of_a_sheet_atom_A": 0.4, "cell_moment_muB": {"r²SCAN+rVV10": 3.69, "HSE06+rVV10": 3.0, "rev-vdW-DF2": 2.65, "RPBE": 3.37}, "about_the_moments": "On the finer k-mesh r²SCAN+rVV10 gives the cell 3.45 μB, so these moments, and the splitting of any levels, come partly from the coarser one.", "work_function_of_the_upper_face_eV": 5.64, "energy_of_bending_the_sheet_alone_eV": 2.26}, "path": {"about": "From above to below, in r²SCAN+rVV10, without the finer mesh. Energies count from the landing from above, and the images' include the smearing's entropy.", "steps": [{"minimum_eV": 0.0, "height_A": 3.21, "nearest_neighbours_A": {"S": [2.61, 2.61, 2.61]}}, {"hop": "climbed", "top_eV": 0.17, "images_height_A": [3.21, 3.34, 3.26, 3.29, 3.13, 3.29, 3.24], "images_eV": [0.0, 0.13, 0.02, 0.16, 0.05, 0.17, 0.05], "images_cell_moment_muB": [3.0, 3.0, 3.0, 3.0, 3.0, 3.0, 3.0], "its_dips_relaxed": [{"minimum_eV": 0.02, "height_A": 3.26, "nearest_neighbours_A": {"S": [2.63, 2.65, 2.69], "Ti": [3.31]}}, {"minimum_eV": 0.05, "height_A": 3.12, "nearest_neighbours_A": {"S": [2.61, 2.62, 2.63]}}]}, {"minimum_eV": 0.05, "height_A": 3.24, "nearest_neighbours_A": {"S": [2.63, 2.66, 2.66], "Ti": [3.34]}}, {"hop": "climbed", "top_eV": 0.41, "images_height_A": [3.24, 3.31, 2.71, 2.64, 2.62, 2.54, 3.04, 3.41, 3.21], "images_eV": [0.05, 0.29, 0.34, 0.4, 0.41, 0.38, 0.3, 0.24, 0.0], "images_cell_moment_muB": [3.0, 3.0, 3.0, 3.0, 3.0, 3.0, 3.0, 3.0, 3.0]}, {"minimum_eV": 0.0, "height_A": 3.21, "nearest_neighbours_A": {"S": [2.61, 2.61, 2.61]}}, {"hop": "climbed", "top_eV": 2.17, "images_height_A": [3.21, 3.41, 2.95, 2.2, 1.02, -0.21, -1.26, -2.16, -3.12], "images_eV": [0.0, 0.25, 0.31, 0.36, 1.09, 1.98, 2.17, 1.44, 0.02], "images_cell_moment_muB": [3.0, 3.0, 3.0, 3.0, 3.0, 3.0, 3.7, 5.0, 3.0]}, {"minimum_eV": 0.02, "height_A": -3.12, "nearest_neighbours_A": {"S": [2.63, 2.64, 2.64]}}], "crosses_this_far_from_the_axis_A": 0.0}, "structures": {"about": "Cartesian positions in Å, from r²SCAN+rVV10, of the guest and of 24 of the sheet's atoms about its way.", "cell": [[13.645, 0.0, 0.0], [-6.822, 11.817, 0.0], [0.0, 0.0, 17.0]], "empty": ["Ti -1.99 1.11 -0.25", "S -1.68 -0.97 -1.39", "S -1.72 2.87 1.35", "S -3.55 2.06 -1.51", "Ti -0.02 -2.27 -0.25", "S 1.62 -2.92 1.35", "S 0.01 -4.10 -1.51", "Ti 2.00 1.15 -0.21", "S 3.35 0.04 1.37", "S 1.65 -0.95 -1.35", "Ti 0.01 3.92 -0.02", "S 1.71 2.89 1.37", "S 0.00 1.90 -1.35", "S -1.72 4.93 -1.38", "Ti 3.41 -1.94 -0.01", "S 3.41 -3.95 -1.38", "S 5.14 -0.98 -1.38", "S 3.56 2.05 -1.51", "S 1.72 4.94 -1.39", "S -3.34 0.03 1.36", "S -5.14 -0.99 -1.39", "Ti -3.42 -1.97 0.00", "S -1.64 -2.91 1.36", "S -3.42 -3.96 -1.38"], "landing_from_above": ["Ga 3.40 1.96 3.14", "Ti -1.99 1.15 -0.21", "S -1.66 -0.96 -1.35", "S -1.71 2.89 1.37", "S -3.55 2.06 -1.51", "Ti 0.00 -2.30 -0.21", "S 1.64 -2.92 1.38", "S 0.01 -4.10 -1.51", "Ti 1.99 1.15 -0.23", "S 3.34 0.03 1.38", "S 1.66 -0.96 -1.34", "Ti -0.07 3.96 -0.03", "S 1.70 2.88 1.38", "S 0.00 1.91 -1.33", "S -1.72 4.95 -1.38", "Ti 3.40 -2.04 -0.03", "S 3.43 -3.97 -1.38", "S 5.13 -1.00 -1.38", "S 3.56 2.05 -1.52", "S 1.70 4.94 -1.38", "S -3.36 0.04 1.38", "S -5.13 -0.99 -1.38", "Ti -3.37 -1.94 0.02", "S -1.64 -2.93 1.37", "S -3.42 -3.95 -1.38"], "landing_from_below": ["Ga 0.00 0.00 -3.16", "Ti -2.01 1.16 -0.17", "S -1.65 -0.95 -1.33", "S -1.70 2.90 1.38", "S -3.55 2.05 -1.51", "Ti 0.00 -2.32 -0.17", "S 1.66 -2.92 1.38", "S 0.00 -4.09 -1.51", "Ti 2.01 1.16 -0.17", "S 3.36 0.03 1.38", "S 1.65 -0.95 -1.33", "Ti 0.00 3.99 0.03", "S 1.70 2.90 1.37", "S 0.00 1.90 -1.33", "S -1.71 4.93 -1.40", "Ti 3.46 -2.00 0.04", "S 3.42 -3.94 -1.40", "S 5.12 -0.99 -1.40", "S 3.55 2.05 -1.51", "S 1.71 4.93 -1.40", "S -3.36 0.03 1.38", "S -5.12 -0.99 -1.40", "Ti -3.45 -1.99 0.03", "S -1.66 -2.92 1.37", "S -3.41 -3.94 -1.40"], "top_of_the_path": ["Ga 0.00 0.00 -1.38", "Ti -2.03 1.17 -0.12", "S -1.87 -1.09 -1.64", "S -1.69 2.90 1.37", "S -3.56 2.05 -1.49", "Ti 0.00 -2.36 -0.13", "S 1.66 -2.90 1.37", "S 0.00 -4.12 -1.50", "Ti 2.04 1.18 -0.13", "S 3.34 0.01 1.37", "S 1.87 -1.08 -1.65", "Ti 0.00 4.05 0.02", "S 1.68 2.90 1.36", "S 0.00 2.17 -1.64", "S -1.72 4.96 -1.38", "Ti 3.51 -2.03 0.04", "S 3.43 -3.97 -1.38", "S 5.15 -0.99 -1.38", "S 3.57 2.06 -1.50", "S 1.72 4.96 -1.38", "S -3.35 0.01 1.37", "S -5.15 -0.99 -1.38", "Ti -3.51 -2.03 0.02", "S -1.67 -2.90 1.36", "S -3.43 -3.97 -1.38"]}, "run_times": ["relaxation with r²SCAN+rVV10 in our DFT code (3 atoms): 6 s on 8 vCPUs (AMD EPYC).", "starting structures, relaxed by the learned potential PET-MAD-S 1.6 (47 atoms): 35 s on 4 vCPUs (AMD EPYC).", "r²SCAN+rVV10 relaxations in our DFT code, with searches for lower electronic states, 25 runs (47 to 48 atoms): 149 to 767 s each on 16 vCPUs (AMD EPYC, Intel Xeon).", "a search for resting places and paths, by the learned potential PET-MAD-S 1.6 (48 atoms): 347 s on 8 vCPUs (AMD EPYC).", "r²SCAN+rVV10 climbing elastic band in our DFT code, with a search for lower electronic states at its top, 3 runs (48 atoms): 754 to 2,791 s each on 16 vCPUs (AMD EPYC, Intel Xeon).", "single points in our DFT code, with searches for lower electronic states, by r²SCAN+rVV10, rev-vdW-DF2, RPBE, 6 runs (1 to 48 atoms): 283 to 1,883 s each on 16 vCPUs (AMD EPYC, Intel Xeon, Intel Xeon 6975P-C).", "HSE06+rVV10 single point in our DFT code, started from r²SCAN+rVV10's, with searches for lower electronic states, 3 runs (48 atoms): 34 to 77 s each on one H100.", "single points in our DFT code, with searches for lower electronic states, by r²SCAN+rVV10 (47 atoms): 340 s on 16 vCPUs (Intel Xeon).", "HSE06+rVV10 single point in our DFT code, started from r²SCAN+rVV10's, with searches for lower electronic states, 2 runs (1 to 47 atoms): 25 to 37 s each on one H200.", "r²SCAN+rVV10 relaxation of the solid metal in our DFT code (4 atoms): 23 s on 8 vCPUs (AMD EPYC)."]}